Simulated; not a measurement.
{"formula": "PtS2", "space_group": "P-3m1", "property": "the optical frequencies, with the atoms that move in each", "method": {"name": "lattice dynamics at Γ, starting from the crystal as relaxed in optB88-vdW", "program": "VASP 6.6.1", "run_in": "optB88-vdW", "as_run": ["VASP calculated the vibrations at Γ from displacements in optB88-vdW, for the relaxed crystal."], "in_general": "The harmonic frequencies at the zone centre of the primitive cell are calculated in the ground state's own method and magnetic order, for a metal or an insulator. They leave out the longitudinal shift, anharmonicity and the rest of the zone, so they can't show that a crystal is stable. Against 15 or more crystals' measurements, r²SCAN's and HSE06's highest frequency was typically 2 or 3% off, more if soft. Our DFT code gives the force constants, or VASP the forces on displaced atoms, from which our own scripts take them. The scripts impose the crystal's symmetry and the acoustic sum rule, and find the modes."}, "notes": ["VASP calculated the vibrations at Γ from displacements in optB88-vdW, for the relaxed crystal."], "structure": {"cell": {"a": 3.598, "c": 5.077}, "sites": [["Pt", "1a", 0, 0, 0], ["S", "2d", "1/3", "2/3", 0.2433]], "relaxed_in": "optB88-vdW", "starting_structure": "a measured one from the Crystallography Open Database"}, "values": {"lowest_optical_vibration_at_Γ_in_cm⁻¹": 283, "highest_vibration_at_Γ_without_the_longitudinal_shift_in_cm⁻¹": 324}, "notes_on_the_results": {"notes": ["Optical vibrations at Γ in cm⁻¹, each with the element that has the largest share of its kinetic energy: 283 (×2, 100% S), 293 (×2, 75% S), 312 (75% S), 324 (100% S). In a polar crystal these are the transverse frequencies.", "Each element's frequency in cm⁻¹, if one of its atoms moved in every primitive cell, all in step, with the other atoms held, as a root mean square over sites and directions: Pt 149 and S 279. That leaves out the forces between an atom and its own copies, the nearest 3.6 Å away, so an atom that moved alone could be far faster. The root mean square of all the frequencies at Γ, with the three acoustic ones as zero, is 244 cm⁻¹."]}, "run_times": {"this_calculation": ["VASP, optB88-vdW forces in one displaced cell for Γ phonons, 3 runs (3 atoms, 864 k-points): 63 s to 3.0 min each on 16 vCPUs, summing to 5.5 min."]}}